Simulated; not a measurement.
{"formula": "BiInTeS2", "space_group": "P2_1/m", "property": "point defect", "of": {"defect": "S on Te's site"}, "method": {"name": "HSE06 supercell at one k-point, with the atoms held where r²SCAN+rVV10 left them after a search in PBEsol, and corrected for its size", "program": "VASP 6.6.1, with our DFT code for the band gap and the permittivities, and pydefect 0.10.1 for the correction"}, "notes": ["Charges from +2 to −2 were calculated, in a supercell of 50 atoms whose images lie 11.0 Å apart. There, at one mean-value k-point, away from Γ, VASP relaxed 16 defect structures with PBEsol, and then, with r²SCAN+rVV10, the best at each charge that the defect held. A relaxation stops, often at its first step in the second functional, once it is predicted to gain under 4 meV more in the first or 8 meV in the second, and that gain is counted. One that runs out of steps may have up to 50 meV left. The size correction (after Kumagai and Oba) uses a static permittivity of 20 to 109 by axis.", "An electron that might trap itself beside it wasn't sought. Only the nearest neighbours are listed, so longer bonds may be left out.", "The remaining notes are on the crystal's structure and ground state.", "With spin–orbit coupling a gap in r²SCAN+rVV10 is usually too narrow, so it needn't be nearer the real one than the gap without."], "caution": "The crystal's structure or ground state is in some doubt; see the notes after the results.", "values": {"host_band_gap_eV": 1.61, "stable_charges": [2, 0], "further_charges_may_be_stable": true, "transition_levels": [{"charges": "+2/0", "above_valence_band_eV": 0.46, "below_conduction_band_eV": 1.15}]}, "structure": {"cell": {"a": 6.748, "b": 5.321, "c": 7.947, "beta": 96.66}, "sites": [["Bi", "2e", 0.2416, 0.25, 0.4084], ["In", "2e", 0.1172, 0.25, 0.8619], ["Te", "2e", 0.4946, 0.25, 0.7628], ["S", "2e", 0.9015, 0.25, 0.5711], ["S", "2e", 0.9453, 0.25, 0.1215]], "relaxed_in": "r²SCAN+rVV10", "starting_structure": "a calculated one from the Alexandria database"}, "ground_state": {"method": "r²SCAN+rVV10", "program": "our DFT code", "energy_above_hull_meV_per_atom": 110, "magnetic_order": "none"}, "notes_on_the_results": {"notes": ["VASP then ran HSE06 on two of the defect's structures and on the perfect cell, with the atoms held. Those are the states that were stable in r²SCAN or might become so, and the hybrid hasn't tested any other charge. The valence-band top is the perfect cell's highest level, moved by r²SCAN's step from its k-point to the true top, and the gap of 1.6 eV is HSE06's by our DFT code. These values leave out spin–orbit coupling, which narrows the ground state's gap by 0.12 eV.", "As the Fermi level rises through the gap, the defect's charge goes from +2 to 0. (+2/0) lies 0.46 eV above the valence-band top and 1.15 eV below the conduction-band bottom. It takes more than one electron at once, and there the charge +1 lies at most 0.46 eV higher (which is what a free hole adds to the charge of 0), so the size of any negative U isn't known. No negative state was found to be stable in the gap.", "Counting from the valence-band top, the study from r²SCAN+rVV10's energies, in the same gap, has (+2/0) at 0.39 eV.", "At a charge of 0, it has 1 In at 2.45 Å, 1 Bi at 2.69 Å and 1 S at 3.38 Å, where Te had 1 In at 2.75 Å, 1 Bi at 3.12 Å and 1 S at 3.29 Å, and lies 0.4 Å off the site. At a charge of +2, it has 1 In at 2.48 Å and 2 Bi at 2.76 to 3.09 Å, where Te had 1 In at 2.75 Å, 1 Bi at 3.12 Å and 1 S at 3.29 Å (of which 1 S is now 3.91 Å away), and lies 0.5 Å off the site, and 2 S atoms have moved 0.7 Å off their sites, and two S have formed a bond of 2.08 Å.", "The remaining notes are on the crystal's structure and ground state.", "Spin–orbit coupling narrows the gap in r²SCAN+rVV10 little, if at all. In our tests on such compounds of Pb, Bi or Po, that gap was typically 20 to 30% narrower than HSE06's, which may itself be too wide."], "on_the_method": {"known_error": "This sort of defect wasn't checked systematically, but donors' levels deeper than 0.1 eV were 0.3 eV from measured ones on average, and anion vacancies' 0.5 eV."}}, "run_times": {"this_property": ["Our DFT code, r²SCAN single point, 2 runs (10 atoms): 6 s (36 k-points) and 17 s (150 k-points) on 4 vCPUs (AMD EPYC).", "Our DFT code, r²SCAN single point with band energies (10 atoms, 36 k-points, bands at 97 k-points): 9 s on 16 vCPUs (AMD EPYC).", "Our DFT code, r²SCAN single point with band energies, 4 runs (10 atoms): from 9 s (36 k-points, bands at 10 k-points) to 22 s (36 k-points, bands at 67 k-points) on 4 vCPUs, summing to 55 s.", "Our DFT code, HSE06 single point with band energies (10 atoms, 75 k-points, bands at 9 k-points): 6.4 min on 16 vCPUs (AMD EPYC).", "Our DFT code, r²SCAN DFPT Γ-point phonons, permittivity and Born charges with their ground state (10 atoms, 60 k-points, 280-point k-mesh for the density and further k-points of its own for the field's response): 98 s on 16 vCPUs (AMD EPYC).", "Our DFT code, r²SCAN DFPT Γ-point phonons with their ground state (10 atoms, 210 k-points): 56 s on 16 vCPUs (AMD EPYC).", "pydefect, finite-size charge corrections, 15 runs: 2 to 3 s each on 4 vCPUs (AMD EPYC), summing to 34 s.", "Its runs, timed or not, include those on the perfect crystal, and the semilocal search for the defect's structures."]}}